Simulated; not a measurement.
{"formula": "CuAuF4", "space_group": "I4/mcm", "property": "optical response and colour of a metal", "method": {"name": "r²SCAN", "program": "dft", "known_error": "In our tests on 21 metals, its reflectance near 633 nm missed the measured one by 4 percentage points in the median, but by 19 to 28 in copper, TiN and AuAl₂, and in an earlier test by 38 in VN."}, "notes": ["The spectrum is that of independent particles, without local fields or spin–orbit coupling. The free electrons' damping isn't calculated, but taken as 0.1 eV. The transitions between bands are smeared by 0.1 eV, and their lifetimes, which would smooth peaks and dips, are left out.", "A reflectance is a flat surface's at normal incidence, and the colour is that of its mirror reflection in daylight. They and ε are means over polarisations. The film is free-standing and has that mean ε, and the sunlight is AM1.5G. The sphere is far smaller than the wavelength, and a value for a range is a mean over photon energy. The dip is the lowest clear local minimum from 390 to 750 nm, and its place is only rough.", "These are the figures of the magnetic order that is given, and can change much with that order. The plasma energy and colour can be far off if the moments are false.", "The remaining notes are on the crystal's structure and ground state.", "Without a U, r²SCAN can turn an insulating oxide or halide with moments into a metal.", "r²SCAN can give a metal moments that are too large, or that the real one lacks, and can choose the wrong order."], "caution": "Some of these results are doubtful; see the notes after them.", "structure": {"cell": {"a": 5.292, "c": 10.538}, "sites": [["Cu", "4a", 0, 0, 0.25], ["Au", "4d", 0, 0.5, 0], ["F", "16l", 0.1834, 0.6834, 0.1409]], "relaxed_in": "r²SCAN", "starting_structure": "a calculated one from the Open Quantum Materials Database"}, "values": {"unscreened_plasma_energy_of_free_electrons_eV": null, "polarisation_of_plasmon_and_onset": "none, as they are those of the mean ε", "lowest_plasmon_eV": null, "interband_onset_eV": null, "reflectance_percent": {"450 nm": 5, "550 nm": 10, "633 nm": 13, "650 nm": 12}, "permittivity_at_633_nm": {"ε1": 1.5, "ε2": 2.4}, "dip_in_reflectance": {"wavelength_nm": 500, "reflectance_percent": 2}, "interband_ε2": {"0.5 eV": 27, "0.75 eV": 6.3, "1 eV": 3.2, "1.25 eV": 3.0, "1.5 eV": 2.3, "2 eV": 2.4, "3 eV": 0.39, "5 eV": 2.1}, "colour_CIELAB": {"L*": 37, "a*": 9, "b*": 20, "C*": 22}, "sunlight_absorbed_by_an_opaque_piece_percent": 81, "daylight_through_a_10_nm_film_percent": 88, "width_of_hyperbolic_range_eV": 0.0, "absorption_of_a_small_sphere_in_water_um2_per_um3": {"400 to 700 nm": 8.9, "700 to 1350 nm": 16}, "mean_interband_ε2_from_800_to_2500_nm": 6.2}, "ground_state": {"method": "r²SCAN", "program": "dft", "energy_above_hull_meV_per_atom": 194, "magnetic_order": "ferrimagnetic"}, "notes_on_the_results": {"notes": ["In this method it is a semimetal, whose few free carriers depend on how the Fermi level is smeared. Their plasma energy comes out about 0.8 eV (0.6 across c and 1.2 along c), which is too rough to count as a value, and the plasmon gets none either.", "Up to 8 eV, the mean ε₂ of the transitions between bands has local peaks of 0.47 at 3.2 eV and 3.8 at 5.5 eV. It is already over 1 at 0.3 eV, the lowest energy that is looked at, so no onset is given. But it falls under 1 higher up. Counting only energies below 5 eV, it stays there longest from 2.27 eV, and that stretch ends at 4.59 eV.", "At 633 nm, depending on the polarisation, it reflects 11% across c and 19% along c, a contrast of 8 points.", "Between 0.5 and 5 eV, a small sphere of it in water absorbs with its most prominent peak at 0.98 eV, where its cross-section for each volume is 22 μm² per μm³ and ε is −3.5 + 3.2i for the polarisation that absorbs most. The sphere's plasmon needs ε₁ near −3.5 and a small ε₂.", "From 1.08 eV to 1.62 eV, ε₁ is negative for one polarisation and positive for another, and that is the widest of several such stretches. But to count as hyperbolic it has to be larger in size than ε₂ in both, and no such range is 0.05 eV wide. Within that stretch it comes nearest at 1.40 eV, where ε is 1.5 + 1.6i across c and −0.94 + 4.2i along c.", "The remaining notes are on the crystal's structure and ground state.", "Spin–orbit coupling takes the ground state's density of states at the Fermi level from 0.27 to 0.43 per eV per atom."]}, "run_times": {"this_property": ["r²SCAN single point with independent-particle optics (12 atoms, 600 k-points, 116 bands, k·p interpolation between the k-points, spin-polarised): 39 s on 16 vCPUs (AMD EPYC)."]}}